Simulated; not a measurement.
{"formula": "C8H10FeN4O6S2", "space_group": "P-1", "property": "relaxed structure and formation energy", "method": {"name": "r²SCAN+rVV10", "program": "dft", "known_error": "On molecular and organic crystals with hydrogen in our tests, none with a Hubbard U, it put 14 formation energies 0.1 eV per atom below their measured enthalpies, and made volumes 5% too small, on average. Its competing phases and elements may have used one too. Put on one zero, their energies agreed within 0.13 meV per atom in nine of ten, but about one magnetic run in fifty ended in another state."}, "notes": ["The hull is built from a list of measured and predicted phases of these elements, in the same method. Most of those were relaxed by a learned potential and then loosely by DFT, which in a few left the potential's cell as it was.", "In our tests the cohesive energies of 22 transition metals missed by 0.4 eV per atom on average, and a compound carries its elements' errors in proportion.", "The formation energy leaves out zero-point energy, which matters with so much hydrogen, and in our tests those of compounds rich in N–H bonds lay 0.06 to 0.19 eV per atom below their measured enthalpies.", "An organic compound can lie far above the hull and still keep, since its bonds change only over high barriers.", "The groups are judged by their atoms' distances, and leave out bonds to metals.", "A label such as C1 counts that element's sites, in the structure's order.", "Our list of phases has no other structure of this formula, so none was compared.", "Without a U, the gap in r²SCAN+rVV10 of a compound with moments on an open d shell can be several times too narrow.", "r²SCAN+rVV10 can choose the wrong magnetic order, or give one to a crystal that really has none."], "caution": "Some of these results are doubtful; see the notes after them.", "structure": {"cell": {"a": 6.852, "b": 6.97, "c": 7.223, "alpha": 90.99, "beta": 103.71, "gamma": 114.4}, "sites": [["Fe", "1a", 0, 0, 0], ["C", "2i", 0.1065, 0.7983, 0.651], ["C", "2i", 0.1811, 0.6512, 0.7272], ["C", "2i", 0.2654, 0.8007, 0.3845], ["C", "2i", 0.3113, 0.5915, 0.6394], ["O", "2i", 0.0015, 0.1223, 0.2788], ["O", "2i", 0.2414, 0.291, 0.9895], ["O", "2i", 0.4011, 0.4692, 0.7033], ["N", "2i", 0.1507, 0.864, 0.4793], ["N", "2i", 0.3488, 0.6699, 0.4702], ["H", "2i", 0.0914, 0.9684, 0.4143], ["H", "2i", 0.1491, 0.5932, 0.8594], ["H", "2i", 0.2988, 0.3416, 0.8771], ["H", "2i", 0.3606, 0.3705, 0.105], ["H", "2i", 0.442, 0.6208, 0.4046], ["S", "2i", 0.3055, 0.8812, 0.1722]], "relaxed_in": "r²SCAN+rVV10", "before_relaxation": {"source": "a measured one from the Crystallography Open Database", "space_group": "P-1", "cell": {"a": 6.876, "b": 7.086, "c": 7.277, "alpha": 91.17, "beta": 102.69, "gamma": 113.47}, "sites": [["Fe", "1a", 0, 0, 0], ["C", "2i", 0.1189, 0.8068, 0.662], ["C", "2i", 0.1876, 0.6528, 0.732], ["C", "2i", 0.2622, 0.7949, 0.3905], ["C", "2i", 0.3165, 0.5894, 0.642], ["O", "2i", 0.0026, 0.1224, 0.2796], ["O", "2i", 0.2404, 0.2769, 0.9894], ["O", "2i", 0.3972, 0.4675, 0.7041], ["N", "2i", 0.1515, 0.8666, 0.4756], ["N", "2i", 0.339, 0.6656, 0.4632], ["H", "2i", 0.0947, 0.9495, 0.424], ["H", "2i", 0.163, 0.625, 0.845], ["H", "2i", 0.3012, 0.3451, 0.8924], ["H", "2i", 0.355, 0.368, 0.0936], ["H", "2i", 0.4158, 0.6245, 0.4073], ["S", "2i", 0.3085, 0.8771, 0.1732]]}}, "values": {"formation_energy_eV_per_atom": -0.552, "energy_above_hull_meV_per_atom": 129, "cohesive_energy_eV_per_atom": 4.82, "band_gap_eV": 1.2, "gap_is_direct": false, "least_direct_gap_eV": 1.23, "density_g_per_cm3": 2.08, "volume_Å3_per_atom": 9.76, "magnetic_order": "ferromagnetic", "kind_of_order_is_decided_in_this_method": false, "net_moment_μB_per_formula_unit": 4.0, "covalent_groups_of_non_metals_per_formula_unit": {"C4H3N2O2S": 2, "H2O": 2}, "dimensions_of_bonding": 1, "is_polar": false, "nearest_neighbours_Å": {"O–H": 0.98, "N–H": 1.03, "C–H": 1.08, "C–O": 1.27, "C–N": 1.35, "C–S": 1.69, "Fe–O": 2.04}, "neighbours": {"Fe": "4 O (2 at 2.04 and 2 at 2.17 Å) and 2 S at 2.62 Å [FeO₄S₂ octahedron]", "C1 and C4": "1 O at 1.27 to 1.28 Å, 1 N at 1.38 to 1.39 Å and 1 C at 1.39 Å", "C2": "1 H at 1.08 Å and 2 C at 1.39 Å (C–C–C 119°)", "C3": "2 N at 1.35 Å (116° apart) and 1 S at 1.69 Å", "O1": "1 C at 1.27 Å and 1 Fe at 2.17 Å (C–O–Fe 139°)", "O2": "2 H at 0.98 and 0.99 Å (107° apart) and 1 Fe at 2.04 Å", "O3": "1 C at 1.28 Å", "N1 and N2": "1 H at 1.03 to 1.04 Å and 2 C at 1.35 to 1.39 Å (C–N–C 124 to 125°)", "H1": "1 N at 1.04 Å, facing 1 O at 1.67 Å (N–H···O 171°)", "H2": "1 C at 1.08 Å", "H3": "1 O at 0.99 Å, facing 1 O at 1.67 Å (O–H···O 170°)", "H4": "1 O at 0.98 Å, facing 1 O at 1.79 Å (O–H···O 173°)", "H5": "1 N at 1.03 Å, facing 1 O at 1.76 Å (N–H···O 178°)", "S": "1 C at 1.69 Å and 1 Fe at 2.62 Å (C–S–Fe 110°)"}, "lowest_mixture_of_other_formulas": [{"formula": "NH4HCO3", "space_group": "Pccn", "share_of_atoms": 0.645, "formation_energy_eV_per_atom": -0.965, "structure_is_from": "the Materials Project"}, {"formula": "C", "share_of_atoms": 0.194}, {"formula": "FeS2", "space_group": "Pnnm", "share_of_atoms": 0.097, "formation_energy_eV_per_atom": -0.57, "structure_is_from": "the Materials Project"}, {"formula": "N2", "space_group": "P4_2/mnm", "share_of_atoms": 0.065, "formation_energy_eV_per_atom": -0.047, "structure_is_from": "the Materials Project"}], "energy_above_that_mixture_meV_per_atom": 129}, "measured": ["Measured at 300 K: a = 6.876 Å, b = 7.086 Å, c = 7.277 Å, α = 91.17°, β = 102.69° and γ = 113.47° (Golovnev et al., Polyhedron, 2014; COD 1529229). The relaxed volume is 3.9% smaller. In the measured cell, the relaxed fractional coordinates put every atom but H within 0.10 Å of its measured place, and every H within 0.25 Å. A measured place of H is often rough, above all where it was found with X-rays, which hardly see H and put it too near the atom that it is bonded to. One C atom's nearest N in the measured crystal lies at 1.47 Å, and in the relaxed one those two lie 1.39 Å apart. One C atom's nearest O in the measured crystal lies at 1.24 Å, and in the relaxed one those two lie 1.28 Å apart. Either the calculation or the measurement may be at fault, since published coordinates are often much less sure than the cell.", "Measured: volume 10.16 Å³/atom (300 K, diffraction)."], "notes_on_the_results": {"notes": ["DFT reaches this structure both by itself and after a learned potential has taken the relaxation's first steps. No distortion of lower symmetry was looked for, except any that an order of spins or orbitals brings, so the crystal may be unstable against one.", "Another state ties with parallel spins, which are shown by convention.", "The lowest orders that were compared lie within 1 meV per magnetic atom of each other, so in this method the crystal would order only below about 10 K, if at all, unless other pairs of spins couple more strongly.", "The strongest bonds, judged by their lengths, form chains, and the shortest contact between those is O–H at 1.67 Å. Between atoms other than H it is O–O at 2.66 Å.", "The formation energy is relative to ferromagnetic bcc Fe, graphite, O₂ molecules, N₂ molecules, H₂ molecules and orthorhombic S₈.", "The FeS₂ in the mixture lies 7 meV per atom below its usual form, which is in space group Pa-3 (COD 7700358).", "The magnetic order is undecided, since the lowest states are too close to rank with confidence.", "The band gap is indirect, from the zone-boundary point k = (0, 0, 0.5) to a point near k = (−0.24, 0.09, 0.12). Both edges of the gap belong to the minority spin. The least direct gap within one spin lies at a point near k = (−0.24, 0.08, 0.15). Here k is in the reciprocal axes of the conventional cell."]}, "run_times": {"relaxation_and_ground_state": ["The learned potential PET-OMat, first guess at the structure, which DFT may not use (31 atoms): 14 s on 4 vCPUs (Intel Xeon).", "r²SCAN+rVV10 single point, 15 runs: from 5 s (31 atoms, 24 k-points, spin-polarised, light settings) to 22 s (31 atoms, 36 k-points, spin-polarised) on 16 vCPUs (AMD EPYC), summing to 2.8 min.", "r²SCAN+rVV10 relaxation, 6 runs (spin-polarised): from 12 s (31 atoms, 36 k-points, 2 steps) to 51 s (62 atoms, 72 k-points, 2 steps) on 16 vCPUs (AMD EPYC), summing to 3.0 min.", "r²SCAN+rVV10 single point with band energies, 2 runs (31 atoms, 144 k-points, spin-polarised): 33 s (bands at 47 k-points) and 55 s (bands at 142 k-points) on 16 vCPUs (AMD EPYC).", "Together these used 1.9 vCPU-hours."]}}